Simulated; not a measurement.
{"series": "On the fivefold site of the (01-12) face of a trifluoride of corner-sharing octahedra, Ga(CH₃)₃ hands one CH₃ to a metal atom, and leaves with one of the surface's halogen atoms", "what_changes": "the compound", "about": "These values are gathered from the members' own records, and the series may have further members that aren't given here. A pair of members is compared in the methods that have both. The methods disagree on it if two put it in opposite orders, each by more than any stated margin, and it's otherwise too close to tell if one is within that margin. Signs are counted likewise. A percentage is null where the mean size is within the margin. Agreement between methods doesn't show that they're right.", "quantities": [{"quantity": "the largest rise on the whole way from the reactants to the products, any desorption included, in eV", "methods_and_checks": ["A model of a step in thermal atomic layer etching. Materials and reagents are varied systematically, so this pair needn't be a known or workable etch. A star marks what is bound to the surface. Each gas is the one written molecule, though some would condense or form dimers, as those of Al and Ga do strongly. Plane-wave PAW DFT on slabs in the DFT code, with no zero-point terms. A learned potential proposed the structures, r²SCAN+rVV10 converged them, and any other method is a single point on those. This sort missed our check against the temperatures at which chlorosilanes begin to exchange Cl for F on fluoride powders, which tests only an order. Over 14 cases, the path's highest point over the free reagent in r²SCAN+rVV10 put 16 of 22 like pairs (73%) in the measured order, where the mark was 75% and chance gives 50%. No other reagent or sort of surface was tested. Si(CH₃)₄, which doesn't react, lay above SiCl₄ on 5 of the 5 fluorides that have both values, where the mark was 5 of 6. No single step's measured barrier was found. RPBE has no dispersion term, so can put a state that dispersion binds, as it does a large adsorbed molecule, far too high. The methods' agreement is therefore also counted without it. A search with twice the effort and another seed led DFT to a highest saddle or a product over 0.1 eV lower in 8 of 28 repeated cases (by up to 1.19 eV), and to another sort of outcome in 3. On bare oxides alone, it found a lower one in 4 of 7. "], "members": [{"member": "AlF₃", "note": "F* + Ga(CH₃)₃ → CH₃* + GaF(CH₃)₂. Ga goes to a terminal F that isn't bonded to that Al atom. In r²SCAN+rVV10 it is the leaving molecule's desorption (with any later settling of the surface), after the exchange, from the most strongly bound state that a separate search found, into which no path was calculated. Along the path alone it's 2.97 eV. No saddle was found on its path. Its own record lists a doubt.", "r²SCAN+rVV10": 3.17, "HSE06-D3(BJ)": 3.0, "rev-vdW-DF2": 2.77, "RPBE": 1.88, "ωB97M-V": 3.09}, {"member": "GaF₃", "note": "F* + Ga(CH₃)₃ → CH₃* + GaF(CH₃)₂. Ga goes to a terminal F that isn't bonded to that Ga atom. In r²SCAN+rVV10 it is the leaving molecule's desorption (with any later settling of the surface), after the exchange, from the most strongly bound state that a separate search found, into which no path was calculated. Along the path alone it's 2.30 eV. No saddle was found on its path.", "r²SCAN+rVV10": 2.85, "HSE06-D3(BJ)": 2.63, "rev-vdW-DF2": 2.4, "RPBE": 1.47, "ωB97M-V": 2.76}], "agreement": {"margin": 0.03, "all methods but RPBE": {"on_each_member's_sign": {"agree": 2, "disagree": 0}, "on_each_pair's_order": {"agree": 1, "disagree": 0}}, "all methods": {"on_each_member's_sign": {"agree": 2, "disagree": 0}, "on_each_pair's_order": {"agree": 1, "disagree": 0}}, "HSE06-D3(BJ) against r²SCAN+rVV10": {"on_each_member's_sign": {"agree": 2, "disagree": 0}, "on_each_pair's_order": {"agree": 1, "disagree": 0}, "mean_difference": -0.195, "mean_absolute_difference_as_percent_of_the_mean_size": 6.5, "mean_absolute_difference_in_changes_between_members_as_percent_of_their_mean_size": 15.6}, "rev-vdW-DF2 against r²SCAN+rVV10": {"on_each_member's_sign": {"agree": 2, "disagree": 0}, "on_each_pair's_order": {"agree": 1, "disagree": 0}, "mean_difference": -0.425, "mean_absolute_difference_as_percent_of_the_mean_size": 14.1, "mean_absolute_difference_in_changes_between_members_as_percent_of_their_mean_size": 15.6}, "ωB97M-V against r²SCAN+rVV10": {"on_each_member's_sign": {"agree": 2, "disagree": 0}, "on_each_pair's_order": {"agree": 1, "disagree": 0}, "mean_difference": -0.085, "mean_absolute_difference_as_percent_of_the_mean_size": 2.8, "mean_absolute_difference_in_changes_between_members_as_percent_of_their_mean_size": 3.1}, "RPBE against r²SCAN+rVV10": {"on_each_member's_sign": {"agree": 2, "disagree": 0}, "on_each_pair's_order": {"agree": 1, "disagree": 0}, "mean_difference": -1.33, "mean_absolute_difference_as_percent_of_the_mean_size": 44.4, "mean_absolute_difference_in_changes_between_members_as_percent_of_their_mean_size": 28.1}}}, {"quantity": "the reaction energy, in eV", "methods_and_checks": ["A model of a step in thermal atomic layer etching. Materials and reagents are varied systematically, so this pair needn't be a known or workable etch. A star marks what is bound to the surface. Each gas is the one written molecule, though some would condense or form dimers, as those of Al and Ga do strongly. Plane-wave PAW DFT on slabs in the DFT code, with no zero-point terms. A learned potential proposed the structures, r²SCAN+rVV10 converged them, and any other method is a single point on those. This sort missed our check against the temperatures at which chlorosilanes begin to exchange Cl for F on fluoride powders, which tests only an order. Over 14 cases, the path's highest point over the free reagent in r²SCAN+rVV10 put 16 of 22 like pairs (73%) in the measured order, where the mark was 75% and chance gives 50%. No other reagent or sort of surface was tested. Si(CH₃)₄, which doesn't react, lay above SiCl₄ on 5 of the 5 fluorides that have both values, where the mark was 5 of 6. No single step's measured barrier was found. RPBE has no dispersion term, so can put a state that dispersion binds, as it does a large adsorbed molecule, far too high. The methods' agreement is therefore also counted without it. A search with twice the effort and another seed led DFT to a highest saddle or a product over 0.1 eV lower in 8 of 28 repeated cases (by up to 1.19 eV), and to another sort of outcome in 3. On bare oxides alone, it found a lower one in 4 of 7. "], "members": [{"member": "AlF₃", "note": "F* + Ga(CH₃)₃ → CH₃* + GaF(CH₃)₂. Its own record lists a doubt.", "r²SCAN+rVV10": 1.48, "HSE06-D3(BJ)": 1.48, "rev-vdW-DF2": 1.36, "RPBE": 1.49, "ωB97M-V": 1.45}, {"member": "GaF₃", "note": "F* + Ga(CH₃)₃ → CH₃* + GaF(CH₃)₂.", "r²SCAN+rVV10": 0.21, "HSE06-D3(BJ)": 0.23, "rev-vdW-DF2": 0.04, "RPBE": 0.24, "ωB97M-V": 0.19}], "agreement": {"margin": 0.03, "all methods but RPBE": {"on_each_member's_sign": {"agree": 2, "disagree": 0}, "on_each_pair's_order": {"agree": 1, "disagree": 0}}, "all methods": {"on_each_member's_sign": {"agree": 2, "disagree": 0}, "on_each_pair's_order": {"agree": 1, "disagree": 0}}, "HSE06-D3(BJ) against r²SCAN+rVV10": {"on_each_member's_sign": {"agree": 2, "disagree": 0}, "on_each_pair's_order": {"agree": 1, "disagree": 0}, "mean_difference": 0.01, "mean_absolute_difference_as_percent_of_the_mean_size": 1.2, "mean_absolute_difference_in_changes_between_members_as_percent_of_their_mean_size": 1.6}, "rev-vdW-DF2 against r²SCAN+rVV10": {"on_each_member's_sign": {"agree": 2, "disagree": 0}, "on_each_pair's_order": {"agree": 1, "disagree": 0}, "mean_difference": -0.145, "mean_absolute_difference_as_percent_of_the_mean_size": 17.2, "mean_absolute_difference_in_changes_between_members_as_percent_of_their_mean_size": 3.9}, "ωB97M-V against r²SCAN+rVV10": {"on_each_member's_sign": {"agree": 2, "disagree": 0}, "on_each_pair's_order": {"agree": 1, "disagree": 0}, "mean_difference": -0.025, "mean_absolute_difference_as_percent_of_the_mean_size": 3.0, "mean_absolute_difference_in_changes_between_members_as_percent_of_their_mean_size": 0.8}, "RPBE against r²SCAN+rVV10": {"on_each_member's_sign": {"agree": 2, "disagree": 0}, "on_each_pair's_order": {"agree": 1, "disagree": 0}, "mean_difference": 0.02, "mean_absolute_difference_as_percent_of_the_mean_size": 2.4, "mean_absolute_difference_in_changes_between_members_as_percent_of_their_mean_size": 1.6}}}]}